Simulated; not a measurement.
{"formula": "Pt7Ga3", "space_group": "C2/m", "property": "relaxed structure and formation energy", "method": {"name": "r²SCAN", "program": "our DFT code", "known_error": "On alloys and other crystals with few anions or none in our tests, it missed measured formation enthalpies by 0.05 eV per atom and volumes by 1.5% on average. Its competing phases and elements may have used any of our builds. Put on one zero, their energies agreed within 0.13 meV per atom in nine of ten, but about one magnetic run in fifty ended in another state."}, "notes": ["A learned potential took the relaxation's first steps, and DFT finished it. No distortion of lower symmetry was looked for, except any that an order of spins or orbitals brings, so the crystal may be unstable against one.", "The values with spin–orbit coupling rest on a further run, with no atom moved. All the others leave it out. In our tests on six compounds, our DFT code and VASP differed by 0.01 eV per atom on average in the coupling's effect on the formation energy.", "The hull is built from a list of measured and predicted phases of these elements, in the same method. Most of those were relaxed by a learned potential and then loosely by DFT, which in a few left the potential's cell as it was.", "In our tests the cohesive energies of 22 transition metals missed by 0.4 eV per atom on average, and a compound carries its elements' errors in proportion.", "The states at the Fermi level are averaged over about 0.1 eV.", "A label such as Pt1 counts that element's sites, in the structure's order.", "The formation energy is relative to fcc Pt and α-Ga."], "structure": {"cell": {"a": 13.791, "b": 4.086, "c": 5.492, "beta": 104.76}, "sites": [["Pt", "2a", 0, 0, 0], ["Pt", "4i", 0.2062, 0, 0.635], ["Pt", "4i", 0.3746, 0, 0.1122], ["Pt", "4i", 0.4197, 0, 0.6429], ["Ga", "2c", 0, 0, 0.5], ["Ga", "4i", 0.1926, 0, 0.1582]], "relaxed_in": "r²SCAN", "before_relaxation": {"source": "a calculated one from the Alexandria database", "space_group": "C2/m", "cell": {"a": 13.946, "b": 4.111, "c": 5.542, "beta": 104.69}, "sites": [["Pt", "2a", 0, 0, 0], ["Pt", "4i", 0.2061, 0, 0.6341], ["Pt", "4i", 0.3762, 0, 0.1174], ["Pt", "4i", 0.4181, 0, 0.645], ["Ga", "2c", 0, 0, 0.5], ["Ga", "4i", 0.1926, 0, 0.155]]}}, "values": {"formation_energy_eV_per_atom": -0.519, "energy_above_hull_meV_per_atom": 18, "cohesive_energy_eV_per_atom": 5.35, "band_gap_eV": 0.0, "states_at_fermi_level_per_eV_per_atom": 0.34, "unenhanced_sommerfeld_coefficient_mJ_per_K2_per_mol_of_atoms": 0.79, "density_g_per_cm3": 17.48, "volume_Å3_per_atom": 14.96, "magnetic_order": "none", "formation_energy_with_spin_orbit_eV_per_atom": -0.481, "band_gap_with_spin_orbit_eV": 0.0, "states_at_fermi_level_with_spin_orbit_per_eV_per_atom": 0.37, "dimensions_of_bonding": 3, "is_polar": false, "nearest_neighbours_Å": {"Pt–Ga": 2.54}, "neighbours": {"Pt1": "4 Ga (2 at 2.57 and 2 at 2.75 Å) and 8 Pt (4 at 2.84 and 4 at 2.85 Å) [cuboctahedron]", "Pt2": "5 Ga at 2.57 to 2.93 Å and 8 Pt at 2.85 to 3.03 Å", "Pt3": "5 Ga (2 at 2.56, 1 at 2.59 and 2 at 3.13 Å) and 8 Pt at 2.80 to 3.03 Å", "Pt4": "4 Ga (2 at 2.54 and 2 at 2.94 Å) and 9 Pt at 2.80 to 3.02 Å", "Ga1": "12 Pt (4 at 2.54, 4 at 2.75 and 4 at 3.13 Å)", "Ga2": "10 Pt (7 at 2.56 to 2.59 and 3 at 2.93 to 2.94 Å)"}, "shortest_distances_of_other_pairs_Å": {"Ga–Ga": 3.33}, "lowest_mixture_of_other_formulas": [{"formula": "Pt2Ga", "space_group": "Pnma", "share_of_atoms": 0.6, "formation_energy_eV_per_atom": -0.576, "structure_is_by_analogy": true}, {"formula": "Pt3Ga", "space_group": "P4/mbm", "share_of_atoms": 0.4, "formation_energy_eV_per_atom": -0.48, "structure_is_from": "the Materials Project"}], "energy_above_that_mixture_meV_per_atom": 18}, "notes_on_the_results": {"notes": ["Another structure of this formula, one from our own calculations in space group Pmc2_1, lies 4 meV per atom below the crystal, which counts as a tie, and has nearly the same volume.", "The relaxed crystal is itself among the listed phases, one built by analogy with a form of Pd₇Ga₃.", "No lower state came from starting with parallel spins."]}, "run_times": {"relaxation_and_ground_state": ["The learned potential PET-MAD, first guess at the structure, which DFT may not use (10 atoms): 12 s on 4 vCPUs (Intel Xeon).", "Our DFT code, r²SCAN single point, 2 runs (10 atoms): 13 s (72 k-points, spin-polarised) and 15 s (243 k-points, light settings) on 4 vCPUs (AMD EPYC).", "Our DFT code, r²SCAN single point, 3 runs (10 atoms): from 8 s (243 k-points, spin-polarised, light settings) to 15 s (648 k-points) on 16 vCPUs (AMD EPYC), summing to 33 s.", "Our DFT code, r²SCAN relaxation, 2 runs (10 atoms): 19 s (280 k-points, 6 steps) and 24 s (648 k-points, 5 steps) on 16 vCPUs (AMD EPYC).", "Our DFT code, r²SCAN single point with band energies (10 atoms, 315 k-points, bands at 404 k-points): 17 s on 16 vCPUs (AMD EPYC).", "Our DFT code, r²SCAN single point with density of states (10 atoms, 144 k-points, 1,152-point k-mesh for the density of states): 13 s on 16 vCPUs (AMD EPYC).", "Our DFT code, r²SCAN+SOC single point with density of states (10 atoms, 144 k-points, 1,152-point k-mesh for the density of states): 27 s on 16 vCPUs (AMD EPYC).", "Together these used 38 vCPU-minutes."]}}